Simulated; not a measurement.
{"fragment": "AlH(CH3)2", "formula": "AlC2H7", "covered_by": "tmm*, 2 in the cell, or 1.9 a nm²", "abbreviations": {"tmm": "trimethylenemethane, C4H6"}, "face": "RuAl(100)", "about": "Part of a network of reactions for the thermal atomic layer deposition of RuAl on itself. The slab was cut from the crystal at rev-vdW-DF2's lattice (a = 2.993 Å), and is 8.8 Å thick, with its lowest 57% of atoms held and Al outermost. In rev-vdW-DF2 it had the lowest surface energy of 8 endings of 5 low-index faces that aren't polar, each in its smallest cell, at chemical potentials midway between those of the film's equilibria with its two neighbouring solids. In rev-vdW-DF2's tests of this slab with Cl, CO and an adatom, a finer k-mesh than the energies' moved an energy of adsorption by up to 0.02 eV (0.9%), a wider cell (where the site was the same) by 0.02 eV (0.9%), and more held layers by 0.02 eV (1.2%), where the percentages are of those energies' mean size.", "method": "Plane-wave PAW DFT in our DFT code. rev-vdW-DF2 made the structures and vibrations, from starts that learned potentials proposed, and r²SCAN+rVV10, optB88-vdW and RPBE are single points on those structures. optB88-vdW is close kin to rev-vdW-DF2, so their agreement shows little. RPBE has no dispersion, so it binds large fragments too weakly, to the slab and to each other. A star marks what is adsorbed. Energies are electronic, with no zero-point energy unless they say so. PET-MAD ran with D3 dispersion. The slab is Al48Ru36, with its lowest 48 atoms held, in a cell of 1.07 nm² by 27.5 Å, with a dipole correction. Its k-mesh is 2×2 shifted for structures and 3×3 for energies, which are extrapolated from a Gaussian smearing of 0.2 eV. Each energy had a search for lower electronic states. rev-vdW-DF2's also tested for a magnet, and the other methods have spin only where it found one. In a bond or a structure the slab's atoms are marked (s) and the layer's (l), and z is from the slab's highest atom under the layer alone. Atoms count as bonded within 1.22 times the sum of their covalent radii plus 0.1 Å, and hollows of different stacking aren't told apart. Wavenumbers are with the slab held still, so by the reduced mass the stretch of a bond to one of its atoms is too low, by up to about half where that atom is much the lighter. The layer is held still too, so the stretch of a heavy atom's bond to one of its light atoms can be several times too low. The layer's copies are spectators, and whatever the equation names is added to them. Every structure has that same count, which stay whole on the slab but are arranged anew, and its energy is taken against the layer alone, as its own search arranged it, which needn't be the lowest way. What is added can squeeze the spectators into the rest of a small cell, which can cost more than on a wide face at this coverage. Only a metal atom that is added, bare or in a complex, may bond to spectators, and not if one of its ligands is their like. Any other bond to one counts as another species, and so as another step. Whether such a layer would form, or last at a process's temperature, isn't tested here.", "the_layer_alone_in_rev-vdW-DF2": {"copies_by_their_bonds": {"C to 1 Al (×3)": 2}}, "known_errors": ["Against 9 binding energies of H, O and small molecules on Ru, Rh and Ir, derived from measurements, the mean absolute error was 0.33 eV (29% of the mean size) in rev-vdW-DF2, 0.49 (43%) in r²SCAN+rVV10, 0.33 (29%) in optB88-vdW and 0.29 (25%) in RPBE. In rev-vdW-DF2, all of them were too strong. RPBE's error is mostly that of NH₃ and two alkanes, which it binds too weakly or not at all. In rev-vdW-DF2, 7 differences between them of over 0.2 eV (0.61 on average) were 25% off, and 100% had the right sign. So rev-vdW-DF2 missed our pass mark (0.2 eV and 25%, with differences under 50% off and 85% right in sign). Trends between faces are barely tested. No measured case had a halogen, a precursor or a large ligand, or was on Mo or a compound.", "In all 26 whole reactions that were checked against tabulated enthalpies (of metal halides, carbonyls and RuO₄), all four methods put the way from the gaseous precursor to the film too far uphill, by a mean 1.6 to 1.9 eV a molecule (47% to 57% of the mean size). Their spread doesn't show this error, and how it's shared among the steps is unknown.", "That check is of clean faces. Among spectators only two values were checked, water's binding among O on Ru and CO's barrier to burning among O on Rh (with 0.44 of a layer, against the measured 0.5), and the mean absolute error was 0.18 eV (20% of the mean size) in rev-vdW-DF2, 0.33 (37%) in r²SCAN+rVV10, 0.18 (21%) in optB88-vdW and 0.27 (30%) in RPBE. These are too few for a pass.", "A lower arrangement may exist. A fragment that is no step's reactant has seldom had such a start.", "Of 161 random states and tops on covered faces, a search twice as long from another seed found one lower by over 0.1 eV for 29 (18%), by 1.12 eV at most, and only a higher one for 25. It found one for 1 of the 2 that had none.", "In 14 random cases with no spin in the narrower cells, VASP's r²SCAN+rVV10 gave the saddles' heights over their two ends within 0.008 eV of this program's on average (1.0% of their mean size), and 0.04 eV at worst."], "search": "The learned potential PET-MAD relaxed 56 starts, and then 32 changes to the lowest. The starts brought the free molecule down onto the layer or into a hole in it, or took its poses from the clean face, so a lower form may lie behind a barrier. Another learned potential relaxed the lowest again. DFT relaxed 6 of the proposed structures.", "reaction": "AlH(CH3)2(g) → AlH(CH3)2*", "its_energy_eV": {"covered": {"rev-vdW-DF2": -1.99, "r²SCAN+rVV10": -2.26, "optB88-vdW": -2.01, "RPBE": -1.02, "range": "1.24 eV, 68% of their mean size (0.27 eV without RPBE)", "signs": "agree"}, "clean": {"rev-vdW-DF2": -1.99, "r²SCAN+rVV10": -2.23, "optB88-vdW": -1.97, "RPBE": -1.28}}, "rise_from_the_clean_face_eV": {"rev-vdW-DF2": 0.0, "r²SCAN+rVV10": -0.02, "optB88-vdW": -0.03, "RPBE": 0.26, "range": "0.29 eV, of values near zero (0.03 eV without RPBE)", "signs": "too near zero to tell"}, "entrance": "PET-MAD pressed the molecule through the layer onto the slab and lifted it off in several ways, and DFT relaxed only the highest point of the lowest one or two, with the height of its centre held and springs that keep its bonds from stretching far, which can raise it. A point whose layer then moved by over 0.8 Å is passed over, so the easiest way in may be lower. It lay 5.0 Å from the slab, and at -0.34 eV against the free molecule in rev-vdW-DF2. So no clear barrier over the gas was seen, but the potential may hide one further in.", "in_rev-vdW-DF2": {"bonded": "Al to 4 Al and 1 Ru; C to 1 Al; H to 1 Al", "bonded_on_the_clean_face": "Al to 4 Al and 1 Ru; C to 1 Al; H to 1 Al", "bonds_to_the_slab_Å": {"Al1–Al(s)": [2.59, 2.61, 2.93, 3.0], "Al1–Ru(s)": [2.66], "C6–Al(s)": [2.32], "H10–Al(s)": [1.75]}, "own_bonds_Å": {"Al1–C2": 1.99, "Al1–C6": 2.09, "Al1–H10": 1.76}, "bader_charge_e": -0.35, "bader_charges_e": {"Al1": 2.07, "C2": -0.69, "C6": -0.86}, "work_function_eV": {"the_layer_alone": 3.76, "with_it": 3.8}, "wavenumbers_cm-1": "89 116 140 146 182 187 188 238 268 465 534 591 606 630 661 680 1174 1203 1244 1315 1376 1389 1396 1397 2897 2913 2946 2981 2989 2992", "to_the_nearest_spectators_Å": ["H5–H(l) 2.23", "H4–H(l) 2.34"], "structure_Å": "Al1 0.00 0.00 1.43; C2 -0.89 1.05 2.86; H3 -0.26 1.03 3.77; H4 -1.07 2.11 2.62; H5 -1.87 0.61 3.13; C6 0.07 -1.95 2.20; H7 0.35 -2.97 1.90; H8 -0.92 -2.04 2.68; H9 0.82 -1.70 2.98; H10 1.71 0.41 1.59; Ru(s) -0.24 0.10 -1.22; Al(s) 0.15 -2.10 -0.11; Al(s) -0.71 2.28 -0.27; Al(s) 2.00 0.55 -0.13; Al(s) -2.45 -0.30 -0.28; H(l) -3.91 1.04 2.35; H(l) 0.10 4.12 2.36"}, "run_times": ["a search for a fragment's layers with the learned potential PET-MAD (144 atoms): 2,945 s on 16 vCPUs (AMD EPYC).", "anneals by molecular dynamics, and relaxations with a learned potential, and not DFT (104 atoms): 141 s on one shared H100.", "relaxations with a learned potential, and not DFT, 2 runs (104 to 114 atoms): 1 s each on one shared H100.", "rev-vdW-DF2 relaxation of a slab in our DFT code, 11 runs (104 to 114 atoms): 59 to 467 s each on 16 vCPUs (AMD EPYC, Intel Xeon).", "rev-vdW-DF2 single point on a slab in our DFT code, with a search for lower electronic states, 6 runs (104 to 114 atoms): 28 to 883 s each on 16 vCPUs (AMD EPYC, Intel Xeon).", "a search for a fragment's poses with the learned potential PET-MAD (94 atoms): 849 s on 16 vCPUs (AMD EPYC).", "a search for a fragment's poses among spectators with the learned potential PET-MAD (114 atoms): 879 s on 16 vCPUs (AMD EPYC).", "r²SCAN+rVV10 single point on a slab in our DFT code, with a search for lower electronic states, 4 runs (104 to 114 atoms): 128 to 261 s each on 16 vCPUs (AMD EPYC).", "optB88-vdW single point on a slab in our DFT code, with a search for lower electronic states, 4 runs (104 to 114 atoms): 57 to 189 s each on 16 vCPUs (AMD EPYC).", "RPBE single point on a slab in our DFT code, with a search for lower electronic states, 4 runs (104 to 114 atoms): 45 to 148 s each on 16 vCPUs (AMD EPYC).", "rev-vdW-DF2 force constants of an adsorbate by finite differences in our DFT code, 2 runs (114 atoms): 626 to 627 s each on 16 vCPUs (AMD EPYC, Intel Xeon).", "rev-vdW-DF2 relaxation with a molecule's height held in our DFT code, with the learned potential PET-MAD choosing the steps, 2 runs (114 atoms): 97 to 304 s each on 16 vCPUs (AMD EPYC, Intel Xeon)."]}